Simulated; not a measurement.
{"formula": "NbCo6Ga5", "space_group": "Cmmm", "property": "relaxed structure and formation energy", "method": {"name": "r²SCAN", "program": "dft", "known_error": "On magnetic metals in our tests, it missed measured formation enthalpies by 0.08 eV per atom and volumes by 2% on average. Its competing phases and elements may have used any of our builds. Put on one zero, their energies agreed within 0.13 meV per atom in nine of ten, but about one magnetic run in fifty ended in another state."}, "notes": ["A learned potential took the relaxation's first steps, and DFT finished it. No distortion of lower symmetry was looked for, except any that an order of spins or orbitals brings, so the crystal may be unstable against one.", "The hull is built from a list of measured and predicted phases of these elements, in the same method. Most of those were relaxed by a learned potential and then loosely by DFT, which in a few left the potential's cell as it was.", "In our tests the cohesive energies of 22 transition metals missed by 0.4 eV per atom on average, and a compound carries its elements' errors in proportion.", "The states at the Fermi level are averaged over about 0.1 eV.", "A label such as Co1 counts that element's sites, in the structure's order.", "The formation energy is relative to bcc Nb, ferromagnetic fcc Co (lower in r²SCAN than its usual form) and α-Ga.", "Our list of phases has no other structure of this formula, so none was compared.", "r²SCAN puts the magnetic metals Cr, Fe and Co too low in energy beside many of their compounds, so one that has been made can seem unstable, most of all where that element is among its competing phases. In our tests, the formation energies of CoSb, Co₂P, Zr₂Co, HfCo₂, FeGe, FeSi and Cr₃Si lay about 0.1 to 0.2 eV per atom above measured ones, but those of Pt's alloys with Cr or Fe (CrPt₃, FePt, FePt₃ and Fe₃Pt) lay about as far below.", "r²SCAN can give a metal moments that are too large, or that the real one lacks, and can choose the wrong order."], "values": {"formation_energy_eV_per_atom": -0.214, "energy_above_hull_meV_per_atom": 26, "cohesive_energy_eV_per_atom": 4.3, "band_gap_eV": 0.0, "states_at_fermi_level_per_eV_per_atom": 0.33, "unenhanced_sommerfeld_coefficient_mJ_per_K2_per_mol_of_atoms": 0.77, "density_g_per_cm3": 9.02, "volume_Å3_per_atom": 12.2, "magnetic_order": "antiferromagnetic", "kind_of_order_is_decided_in_this_method": true, "net_moment_μB_per_formula_unit": 0.0, "dimensions_of_bonding": 3, "is_polar": false, "nearest_neighbours_Å": {"Co–Ga": 2.49, "Nb–Co": 2.54}, "neighbours": {"Nb": "8 Co at 2.54 Å and 6 Ga (2 at 2.84 and 4 at 2.92 Å)", "Co1": "6 Ga (4 at 2.49 and 2 at 2.53 Å), 2 Nb at 2.54 Å and 6 Co (1 at 2.75, 1 at 2.92 and 4 at 2.95 Å)", "Co2": "7 Ga (1 at 2.49, 2 at 2.50 and 4 at 2.52 Å), 1 Nb at 2.54 Å and 6 Co at 2.81 to 2.95 Å", "Ga1": "8 Co (4 at 2.49 and 4 at 2.52 Å), 2 Nb at 2.84 Å and 4 Ga at 2.93 Å", "Ga2": "8 Co (6 at 2.52 and 2 at 2.53 Å), 4 Ga (2 at 2.84 and 2 at 2.95 Å) and 2 Nb at 2.92 Å", "Ga3": "8 Co (4 at 2.49 and 4 at 2.50 Å) and 6 Ga (2 at 2.84 and 4 at 2.93 Å)"}, "lowest_mixture_of_other_formulas": [{"formula": "CoGa", "space_group": "Pm-3m", "share_of_atoms": 0.667, "formation_energy_eV_per_atom": -0.189, "structure_is_from": "the Materials Project"}, {"formula": "Co2NbGa", "space_group": "Fm-3m", "share_of_atoms": 0.333, "formation_energy_eV_per_atom": -0.344, "structure_is_from": "the Materials Project"}], "energy_above_that_mixture_meV_per_atom": 26}, "structure": {"cell": {"a": 4.144, "b": 12.457, "c": 5.673}, "sites": [["Nb", "2a", 0, 0, 0], ["Co", "4l", 0, 0.5, 0.2577], ["Co", "8n", 0, 0.1684, 0.2522], ["Ga", "2d", 0, 0, 0.5], ["Ga", "4i", 0, 0.3345, 0], ["Ga", "4j", 0, 0.3333, 0.5]], "relaxed_in": "r²SCAN", "before_relaxation": {"source": "a calculated one from the Alexandria database", "space_group": "Cmmm", "cell": {"a": 4.147, "b": 12.421, "c": 5.799}, "sites": [["Nb", "2a", 0, 0, 0], ["Co", "4l", 0, 0.5, 0.2578], ["Co", "8n", 0, 0.1688, 0.2528], ["Ga", "2d", 0, 0, 0.5], ["Ga", "4i", 0, 0.3347, 0], ["Ga", "4j", 0, 0.334, 0.5]]}}, "notes_on_the_results": {"notes": ["The relaxed crystal is itself among the listed phases, one from Alexandria."]}, "run_times": {"relaxation_and_ground_state": ["The learned potential PET-OMat, first guess at the structure, which DFT may not use (12 atoms): 10 s on 4 vCPUs (AMD EPYC).", "r²SCAN single point, 2 runs (12 atoms): 13 s (320 k-points, light settings) and 15 s (72 k-points, spin-polarised) on 4 vCPUs (Intel Xeon).", "r²SCAN single point, 36 runs (spin-polarised): from 9 s (12 atoms, 384 k-points, light settings) to 72 s (24 atoms, 288 k-points) on 16 vCPUs, summing to 17 min.", "r²SCAN relaxation, 3 runs (spin-polarised): from 22 s (12 atoms, 270 k-points, 5 steps) to 56 s (24 atoms, 150 k-points, 5 steps) on 16 vCPUs (AMD EPYC), summing to 1.9 min.", "r²SCAN single point, 4 runs (24 atoms, spin-polarised, light settings): from 2.9 min (160 k-points) to 8.9 min (192 k-points) on 16 vCPUs (AMD EPYC), summing to 24 min.", "r²SCAN single point with band energies (12 atoms, 576 k-points, bands at 256 k-points, spin-polarised): 50 s on 16 vCPUs (AMD EPYC).", "Together these used 12 vCPU-hours."]}}